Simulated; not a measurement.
{"subject": "a clean grain boundary", "material": "Ir (fcc)", "boundary": "Σ3 (771)/(113)[1-10] asymmetric tilt boundary", "method": "Plane-wave PAW DFT in our DFT code, at 0 K, without vibrations or spin–orbit coupling. The cell is a periodic bicrystal of 67 atoms, with two equivalent boundaries about 13 Å apart. r²SCAN relaxed its atoms (to 0.01 eV/Å, from a shaken start in place of the program's test for saddles) and its third vector, with the other two held at r²SCAN's bulk lattice. The boundary's energy is the bicrystal's excess over the perfect crystal, on the same k-points in the plane. The work of separation is the energy to part one boundary into two faces in the same repeat, so it has no plastic work and no larger reconstruction. The faces are as the cut leaves them, and may keep part of the boundary. r²SCAN relaxed the faces on a coarser mesh, and their energy is on the bicrystal's. The values in PBEsol and RPBE are single points on r²SCAN's structures, scaled evenly to each method's own bulk volume. The bicrystal's mesh has 96 k-points, a Gaussian smearing of 0.15 eV is extrapolated to none, and the smooth cutoff's middle is 570 eV in r²SCAN, 450 eV in PBEsol and 450 eV in RPBE. The search for lower electronic states was on for these energies.", "search": "Potentials only proposed the structures. 2,106 trials, many with annealing, varied the grains' slide and the boundary's number of atoms, in repeats of up to 2 coincidence cells. Most ran on the learned potential NEP89, and the learned potential PET-MAD ranked the best. The first two searches, which were independent, ended on the same energy. r²SCAN relaxed 3 candidates, and this is the lowest that ended soundly, or the simplest within 0.003 J/m² plus 0.7% of it. The cut is the weakest that the potential found among 50 flat and wavy ones, with the two weakest compared in r²SCAN.", "lab_check": "This sort missed its lab check, of clean boundaries in metals. The median of three of our higher-energy boundaries stood for a polycrystal. The energies were measured hot, and ours are at 0 K. Works of separation are unchecked.", "our_tests": "These are of samples from all our crystals. Of 62 boundaries searched again, about three times as long and from other seeds, 4 fell by 3 to 5% in energy and no other by over 1%. In 30, grains 1.7 times as thick changed the energy by 1.3% on average (at most 6.5%), and the excess volume by 0.03 Å (10% of its mean). Relaxing 13 again, with no symmetry and the program's own tolerances and test for saddles, left 12 within 0.5%, while one grain of the other transformed. On six, VASP's r²SCAN was within 3% of our DFT code's in the work of separation, and in the energy within 4%, or 0.003 J/m² for a twin of 0.02.", "geometry": {"disorientation_deg": 60.0, "lower_grain's_directions": {"x": "[1-10]", "y": "[1 1 -14]"}, "r²SCAN_lattice_constants_A": [3.845, 3.845, 3.845], "in_series": ["the misorientation of the (111) twin, on other planes through [1-10], at 29.5° (the plane's inclination to (111))"]}, "boundary_energy_J_m2": {"r²SCAN": 1.016, "PBEsol": 1.077, "RPBE": 0.917}, "work_of_separation_J_m2": {"r²SCAN": 5.18, "PBEsol": 5.52, "RPBE": 4.25}, "agreement": "The methods agree on the sign of the boundary's energy, and span 16% of r²SCAN's value. The methods agree on the sign of the work of separation, and span 25% of r²SCAN's value.", "r²SCAN_form": {"about": "A bond joins atoms within 3.28 Å. An atom is disturbed if its nearest shells, of twelve or more atoms, lie, as a root mean square, over a tenth of the shortest bond from their places in either grain. A hole's radius is the distance from its middle to the nearest nucleus. Counts are for one boundary.", "excess_volume_A3_per_A2": 0.19, "repeat_in_coincidence_cells": 1, "repeat's_area_A2": 36.8, "the_boundary's_plane_is": "no mirror or glide plane", "disturbed_atoms_per_nm2": 27.2, "net_bonds_missing_per_nm2": 10.9, "bonds_cut_in_separation_per_nm2": 46.2, "shortest_distances_A": {"bicrystal": {"Ir–Ir": 2.6}, "bulk": {"Ir–Ir": 2.72}}, "roomiest_hole's_radius_A": {"bicrystal": 2.08, "bulk": 1.92}}, "r²SCAN_sites": {"about": "The 12 most disturbed of the boundary's unlike sites, and then the bulk's.", "columns": ["element", "height_over_the_boundary_A", "in_each_repeat", "bonds", "shortest_bond_A", "mean_bond_A", "voronoi_volume_A3", "bader_charge_e"], "rows": [["Ir", 1.01, 1, 11, 2.67, 2.79, 16.2, 0.0], ["Ir", 1.39, 1, 12, 2.66, 2.71, 14.1, -0.04], ["Ir", 0.22, 1, 12, 2.68, 2.71, 14.1, -0.03], ["Ir", -0.94, 1, 12, 2.69, 2.71, 14.1, -0.04], ["Ir", -2.07, 1, 11, 2.63, 2.69, 14.4, -0.04], ["Ir", -1.44, 1, 11, 2.67, 2.77, 16.2, -0.01], ["Ir", 2.53, 1, 11, 2.6, 2.69, 14.4, -0.01], ["Ir", -0.06, 1, 11, 2.6, 2.71, 14.7, 0.0], ["Ir", 0.11, 1, 10, 2.63, 2.7, 15.8, 0.03], ["Ir", -3.11, 1, 11, 2.66, 2.72, 15.0, -0.02], ["Ir", 3.49, 1, 12, 2.63, 2.74, 14.4, 0.0], ["Ir", 2.36, 1, 12, 2.63, 2.73, 14.4, 0.0], ["Ir", "bulk", null, 12, 2.72, 2.72, 14.2, 0.0]]}, "r²SCAN_other_forms": [{"repeat_in_coincidence_cells": 1, "boundary_energy_J_m2": 1.097, "excess_volume_A3_per_A2": 0.25}, {"repeat_in_coincidence_cells": 1, "boundary_energy_J_m2": 1.147, "excess_volume_A3_per_A2": 0.09}], "r²SCAN_structure": {"about": "The relaxed bicrystal, in Cartesian Å. One boundary lies at z = 13.14, and the other at about 1.", "cell": [[2.719, 0.0, 0.0], [-1.359, 13.526, 0.0], [-1.359, 1.588, 26.276]], "atoms": ["Ir 0.68 9.46 0.00", "Ir 2.04 2.35 0.80", "Ir 0.68 6.95 0.91", "Ir 0.68 11.97 1.08", "Ir 0.68 4.37 1.96", "Ir 0.68 0.49 2.29", "Ir -0.68 10.13 2.45", "Ir -0.68 6.39 3.09", "Ir 2.04 2.53 3.47", "Ir 0.68 12.20 3.76", "Ir 0.68 8.44 4.12", "Ir 0.68 4.58 4.64", "Ir 0.68 0.73 4.96", "Ir -0.68 10.46 5.28", "Ir -0.68 6.65 5.73", "Ir 2.04 2.79 6.16", "Ir 0.68 12.51 6.49", "Ir 0.68 8.68 6.84", "Ir 0.68 4.84 7.31", "Ir 0.68 1.02 7.66", "Ir -0.68 10.73 8.00", "Ir -0.68 6.88 8.43", "Ir -0.68 3.07 8.88", "Ir 0.68 12.80 9.19", "Ir 0.68 8.95 9.51", "Ir 0.68 5.09 10.03", "Ir 0.68 1.32 10.40", "Ir -0.68 10.99 10.68", "Ir -0.68 7.13 11.06", "Ir -0.68 3.39 11.70", "Ir 0.68 13.03 11.87", "Ir 0.68 9.16 12.20", "Ir 0.68 1.56 13.08", "Ir 0.68 6.57 13.25", "Ir -0.68 11.17 13.35", "Ir 0.68 4.06 14.15", "Ir -0.68 8.60 14.45", "Ir 0.68 13.18 14.53", "Ir -0.68 6.08 15.50", "Ir 0.68 10.62 15.62", "Ir 0.68 1.65 15.67", "Ir -0.68 3.70 16.63", "Ir 0.68 8.15 16.74", "Ir -0.68 12.68 16.81", "Ir 0.68 5.72 17.87", "Ir -0.68 1.22 17.92", "Ir -0.68 10.21 17.92", "Ir 0.68 3.28 19.00", "Ir -0.68 7.75 19.06", "Ir -2.04 12.25 19.10", "Ir -0.68 5.31 20.19", "Ir -0.68 14.32 20.22", "Ir 0.68 9.80 20.24", "Ir -0.68 2.86 21.33", "Ir 0.68 7.36 21.37", "Ir -0.68 11.84 21.43", "Ir 0.68 4.91 22.51", "Ir -2.04 13.90 22.51", "Ir -0.68 9.39 22.56", "Ir 0.68 2.43 23.63", "Ir -0.68 6.96 23.70", "Ir -2.04 11.41 23.80", "Ir -0.68 13.46 24.76", "Ir -0.68 4.49 24.81", "Ir -2.04 9.04 24.93", "Ir -0.68 1.93 25.91", "Ir 0.68 6.52 25.98"]}, "run_times": ["search for the boundary's low forms, on the learned potential NEP89 (in LAMMPS) and the learned potential PET-MAD, 2 runs: 342 to 761 s each on 16 vCPUs (AMD EPYC).", "r²SCAN relaxation of the bulk, in our DFT code (1 atoms): 14 s on 16 vCPUs (AMD EPYC).", "r²SCAN relaxation of one form of the boundary, with single points of it and of the perfect crystal, in our DFT code, 3 runs (65 to 67 atoms): 390 to 469 s each on 16 vCPUs (AMD EPYC).", "r²SCAN single points of the bicrystal and the perfect crystal, in our DFT code, 3 runs (65 to 67 atoms): 3,119 to 4,340 s each on 16 vCPUs (AMD EPYC).", "search for the weakest cut, on the learned potential PET-MAD (67 atoms): 64 s on 16 vCPUs (AMD EPYC).", "r²SCAN relaxation and single point of the cleaved cell, in our DFT code, 2 runs (67 atoms): 2,983 to 3,340 s each on 16 vCPUs (AMD EPYC).", "PBEsol relaxation of the bulk, in our DFT code (1 atoms): 16 s on 16 vCPUs (AMD EPYC).", "PBEsol single points of the bicrystal and the perfect crystal, in our DFT code (67 atoms): 1,877 s on 16 vCPUs (AMD EPYC).", "PBEsol single point of the cleaved cell, in our DFT code (67 atoms): 929 s on 16 vCPUs (AMD EPYC).", "RPBE relaxation of the bulk, in our DFT code (1 atoms): 12 s on 16 vCPUs (AMD EPYC).", "RPBE single points of the bicrystal and the perfect crystal, in our DFT code (67 atoms): 1,716 s on 16 vCPUs (AMD EPYC).", "RPBE single point of the cleaved cell, in our DFT code (67 atoms): 1,326 s on 16 vCPUs (AMD EPYC)."]}